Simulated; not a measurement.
{"formula": "InGaAs2", "space_group": "I-42d", "property": "Bader charges", "method": {"name": "r²SCAN+rVV10, with Bader's analysis of the density", "program": "our DFT code", "known_error": "In our tests on over 100 crystals, our DFT code's and VASP's mean charges of an element differed by 0.01 e in the median, and by about 0.3 e at most, in perchlorates, where our DFT code's match a calculation with all the electrons."}, "notes": ["A Bader charge is not an oxidation state: in a salt it's usually smaller, and in an alloy it also counts how the atoms share the space.", "Our own script averages the atoms' charges, and gives any maximum of the density on a bond between two like atoms of a non-metal or metalloid to those atoms."], "caution": "The crystal's structure or ground state is in some doubt; see the notes after the results.", "structure": {"cell": {"a": 5.875, "c": 11.656}, "sites": [["In", "4a", 0, 0, 0], ["Ga", "4b", 0, 0, 0.5], ["As", "8d", 0.2757, 0.25, 0.125]], "relaxed_in": "r²SCAN+rVV10", "starting_structure": "a calculated one from the Alexandria database"}, "values": {"mean_charges_e": {"In": 0.83, "Ga": 0.77, "As": -0.8}, "mean_basin_volumes_Å3": {"In": 22.9, "Ga": 16.8, "As": 30.4}}, "ground_state": {"method": "r²SCAN+rVV10", "program": "our DFT code", "energy_above_hull_meV_per_atom": 8, "magnetic_order": "none"}, "notes_on_the_results": {"notes": ["The remaining notes are on the crystal's structure and ground state.", "Only estimates put some other structures of this formula higher, so one may still be lower. They rest partly on a stored DFT result in our DFT code's r²SCAN, shifted by a fit to the scale of our DFT code's r²SCAN+rVV10, and partly on a structure that a learned potential relaxed, and DFT didn't.", "At its size, the gap in r²SCAN+rVV10 is typically 20 to 40% too narrow, by our tests, and can be under half the real one."]}, "run_times": {"this_property": ["Our DFT code, r²SCAN+rVV10 single point with Bader charges (8 atoms, 200 k-points): 13 s on 4 vCPUs (AMD EPYC)."]}}